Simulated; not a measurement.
{"formula": "Ho2PdGe6", "space_group": "Amm2", "property": "Bader charges", "method": {"name": "r²SCAN, with Bader's analysis of the density", "program": "our DFT code", "known_error": "In our tests on ten compounds of lanthanides with 4f in the core, our DFT code's charge on the lanthanide was 0.03 to 0.08 e higher than VASP's, and no other element's differed by more."}, "notes": ["Sites are numbered by element in the order of the structure's list, and are given only where an element's atoms differ by 0.05 e or more.", "A Bader charge is not an oxidation state: in a salt it's usually smaller, and in an alloy it also counts how the atoms share the space.", "Our own script averages the atoms' charges, and gives any maximum of the density on a bond between two like atoms of a non-metal or metalloid to those atoms.", "Electrons between the atoms, as in an electride, count as an atom's unless the density has a maximum there.", "The remaining notes are on the crystal's structure and ground state.", "A real form can lie above another if it is made at high pressure or temperature. DFT can also misrank two forms, as r²SCAN puts rutile above anatase, and hcp Co above bcc.", "Ho is calculated as trivalent, with its 4f electrons held in the core, so their moment and levels are left out. Its PAW file is pslibrary's, regenerated with an added f projector that was set by agreement with VASP."], "caution": "The crystal's structure or ground state is in some doubt; see the notes after the results.", "values": {"mean_charges_e": {"Ho": 1.59, "Pd": -0.96, "Ge": -0.37}, "charges_of_unlike_sites_e": {"Ho1": 1.66, "Ho2": 1.52, "Ge1": -0.02, "Ge2": -0.27, "Ge3": 0.03, "Ge4": -0.28, "Ge5": -0.83, "Ge6": -0.86}, "mean_basin_volumes_Å3": {"Ho": 16.5, "Pd": 19.6, "Ge": 20.8}}, "structure": {"cell": {"a": 4.062, "b": 3.995, "c": 21.849}, "sites": [["Ho", "2a", 0, 0, 0], ["Ho", "2a", 0, 0, 0.3374], ["Pd", "2b", 0.5, 0, 0.5578], ["Ge", "2a", 0, 0, 0.6229], ["Ge", "2a", 0, 0, 0.7359], ["Ge", "2b", 0.5, 0, 0.1242], ["Ge", "2b", 0.5, 0, 0.2375], ["Ge", "2b", 0.5, 0, 0.4478], ["Ge", "2b", 0.5, 0, 0.8775]], "relaxed_in": "r²SCAN", "starting_structure": "a calculated one from the Materials Project"}, "ground_state": {"method": "r²SCAN", "program": "our DFT code", "energy_above_hull_meV_per_atom": 84, "magnetic_order_without_4f_moments": "none"}, "notes_on_the_results": {"notes": ["The remaining notes are on the crystal's structure and ground state.", "The crystal lies 84 meV per atom above another structure of this formula, one built by analogy with a form of Dy₂PdGe₆, in space group Cmce."]}, "run_times": {"this_property": ["Our DFT code, r²SCAN single point with Bader charges (9 atoms, 560 k-points): 60 s on 4 vCPUs (AMD EPYC)."]}}